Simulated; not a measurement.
{"material": "amorphous Zn₅₃Sn₄₇ oxide", "nominal_atomic_percent": {"O": 59.51, "Sn": 19.03, "Zn": 21.46}, "how_its_cells_were_made": "The learned potential PET-MAD-S 1.6 cooled 6 melts of about 100 atoms (starting temperature 3300 to 3800 K) at 74 to 84 K/ps, with its pressure corrected to DFT's, to 45% of their starting temperature, and then to 300 K in a few ps. VASP, in r²SCAN+rVV10 without spin, then relaxed each glass's atoms and volume at 0 K. Springs kept the hot anions from pairing. So fast a quench leaves more disorder than a real glass has, and the composition may really crystallise or unmix.", "cells": 6, "density": {"method": "The volume that VASP's r²SCAN+rVV10 gave after the learned potential's quench.", "known_error": "It was 4% from the measured density (root mean square) in 45 oxide glasses and dense films.", "g_per_cm3": 6.23}, "thermal_conductivity": {"method": "Calculated by the harmonic theory of Allen and Feldman, in r²SCAN+rVV10 without spin, by our plane-wave PAW DFT code. That relaxed each cell's atoms again at its volume, to 0.003 eV/Å, and found its force constants by perturbation theory, at 500 eV and Γ. They were interpolated to 4×4×4 wavevectors, with the long-ranged forces of the Born charges. A mode's diffusivity sums its couplings to the others by the heat flux, and we gave that sum's delta function a Gaussian's standard deviation of 0.99 to 1 meV, which is four spacings of the lower half of the modes. The modes have Bose–Einstein statistics, and the structure is frozen at every temperature. Anharmonicity, the long free paths of sound waves, any electrons' heat and a film's interfaces are left out.", "known_error": "It usually reads low, and it failed its check on films. For about 55 bulk oxide glasses at room temperature, it gave a median 0.8 of the measured value, and 0.65 to 1.1 for eight in ten. About a quarter of those were measured as diffusivities, which we multiplied by our own heat capacities. For 19 oxide and nitride films the median was 0.8 too, but that range was 0.5 to 1.6, and it predicted the changes between one laboratory's films no better than assuming none. In–Zn and In–Ga–Zn oxides read 0.45 to 0.75, and no oxide of Hf or Zr could be checked. Other temperatures are nearly unchecked, and the cold values can be much lower still, as Si₃N₄'s was at 100 K.", "numerical_tests": "In tests on three to fourteen oxide cells each, other k-points, a higher cutoff or HSE06 moved the value at 300 K by under 2%. Twice the atoms moved Al₂O₃'s by 2%, and SiO₂'s by −1 ± 8%. VASP's force constants, with our own sum, agreed within 3% in two cells.", "cautions": ["Some of these results are doubtful; see the notes after them."], "at_300_k_w_per_m_k": 0.819, "its_standard_error_over_the_cells": 0.006, "by_cell_at_300_k_w_per_m_k": {"1": 0.827, "2": 0.815, "3": 0.841, "4": 0.805, "5": 0.8, "6": 0.826}, "thermal_diffusivity_at_300_k_mm2_per_s": 0.312, "by_temperature_w_per_m_k": {"100 K": 0.453, "150 K": 0.6, "200 K": 0.701, "250 K": 0.77, "300 K": 0.819, "400 K": 0.878, "500 K": 0.91, "600 K": 0.929}, "notes_on_the_results": {"cautions": ["In cells 3 and 6, the Bragg reflections are near or over our limit for a glass, so there may be some crystalline order."]}}, "minimum_thermal_conductivity": {"method": "Cahill and Pohl's formula, for comparison, with the speeds of sound from Voigt's averages of VASP's r²SCAN+rVV10 elastic constants. For those a learned potential proposed how the ions follow a strain.", "known_error": "For about 75 oxides and nitrides, the value at 300 K was a median 1.0 times the measured one, and 0.7 to 1.6 for eight in ten. Such cells' Young's moduli average about a fifth under the measured ones, so the speeds are probably a tenth low.", "longitudinal_and_transverse_speeds_km_per_s": [5.27, 2.67], "at_300_k_w_per_m_k": 0.98, "at_high_temperature_w_per_m_k": 1.1}, "thermodynamics": {"method": "Our harmonic sums over the same r²SCAN+rVV10 modes of our DFT code, at constant volume.", "known_error": "They weren't checked against measurements. They leave out anharmonicity, expansion, the glass transition and the configurational entropy.", "heat_capacity_j_per_g_k": {"100 K": 0.187, "150 K": 0.272, "200 K": 0.337, "250 K": 0.386, "300 K": 0.42, "400 K": 0.464, "500 K": 0.488, "600 K": 0.503}, "vibrational_entropy_at_300_k_j_per_k_and_mole_of_atoms": 21.4, "zero_point_energy_mev_per_atom": 63.7}, "vibrations": {"method": "Our sums over the same harmonic r²SCAN+rVV10 modes and Allen–Feldman diffusivities of our DFT code, with the cells pooled. A participation ratio is 1 where all atoms share a mode's energy equally.", "known_error": "They weren't checked against measurements. In four cells of various glasses, VASP's wavenumbers agreed within about 5 cm⁻¹ (root mean square). So small a cell describes the lowest band poorly, and overstates a localised mode's participation ratio.", "columns": ["per cent of the modes", "their mean diffusivity in mm²/s", "per cent of the conductivity at 300 K", "their mean participation ratio at Γ", "per cent of the infrared intensity at Γ, by the Born charges of every cell"], "by_wavenumber_per_cm": {"0 to 50": [1.7, 0.858, 5.9, 0.16, 0.3], "50 to 100": [8.7, 0.443, 15.7, 0.28, 1.2], "100 to 150": [12.1, 0.395, 19.0, 0.32, 2.1], "150 to 200": [10.0, 0.378, 14.7, 0.37, 3.6], "200 to 250": [9.0, 0.322, 10.8, 0.39, 6.6], "250 to 300": [7.8, 0.236, 6.6, 0.38, 6.9], "300 to 350": [5.9, 0.198, 4.0, 0.32, 11.1], "350 to 400": [5.8, 0.202, 3.7, 0.25, 12.2], "400 to 450": [6.4, 0.229, 4.3, 0.26, 14.0], "450 to 500": [6.3, 0.257, 4.4, 0.26, 12.3], "500 to 550": [6.4, 0.253, 4.0, 0.26, 10.2], "550 to 600": [5.9, 0.233, 3.1, 0.24, 6.8], "600 to 650": [5.3, 0.205, 2.2, 0.19, 5.5], "650 to 700": [4.1, 0.147, 1.1, 0.15, 3.5], "700 to 750": [3.3, 0.079, 0.4, 0.08, 2.4], "750 to 800": [1.4, 0.034, 0.1, 0.04, 1.0], "800 to 850": [0.1, 0.001, 0.0, 0.02, 0.0]}}, "dielectric_response": {"method": "Perturbation theory in r²SCAN+rVV10 by our DFT code, on a shifted 2×2×2 mesh, with the ions' part from the harmonic modes at Γ. One soft mode can dominate that part in a cell, so these are medians over every cell.", "known_error": "These weren't themselves checked against measurements. In 356 oxide cells both constants were a median 2% above those of a method in VASP, whose static constant erred by about 25% against measured oxides. That one was 1.6 to 1.8 times too high for five of nine films with much La or Zr, and only 0.4 to 0.6 of the four highest measured constants, those of Nb₂O₅, SrTa₂O₆, LaLuO₃ and a bismuth borate.", "electronic_dielectric_constant": 4.29, "static_dielectric_constant": 15.3, "mean_born_charges_e": {"O": -2.07, "Sn": 4.0, "Zn": 2.19}}, "run_times": ["r²SCAN+rVV10 relaxation, perturbation theory with a field and Allen–Feldman sums in our DFT code, 6 runs (99 to 101 atoms): 531 to 735 s each on 16 vCPUs (AMD EPYC)."]}